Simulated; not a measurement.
{"formula": "RbKCeCl6", "space_group": "P-31c", "property": "Bader charges", "method": {"name": "r²SCAN+rVV10, with Bader's analysis of the density", "program": "our DFT code", "known_error": "In our tests on over 100 crystals, our DFT code's and VASP's mean charges of an element differed by 0.01 e in the median, and by about 0.3 e at most, in perchlorates, where our DFT code's match a calculation with all the electrons."}, "notes": ["A Bader charge is not an oxidation state: in a salt it's usually smaller, and in an alloy it also counts how the atoms share the space.", "Our own script averages the atoms' charges, and gives any maximum of the density on a bond between two like atoms of a non-metal or metalloid to those atoms.", "The remaining notes are on the crystal's structure and ground state.", "The gap of a halide in r²SCAN+rVV10 is typically 25 to 35% too narrow, by our tests."], "structure": {"cell": {"a": 7.702, "c": 12.206}, "sites": [["Rb", "2b", 0, 0, 0], ["K", "2c", "1/3", "2/3", 0.25], ["Ce", "2d", "2/3", "1/3", 0.25], ["Cl", "12i", 0.0469, 0.3905, 0.6282]], "relaxed_in": "r²SCAN+rVV10", "starting_structure": "a calculated one from the Alexandria database"}, "values": {"mean_charges_e": {"Rb": 0.89, "K": 0.87, "Ce": 2.22, "Cl": -0.66}, "mean_basin_volumes_Å3": {"Rb": 28.8, "K": 21.8, "Ce": 17.6, "Cl": 36.9}}, "ground_state": {"method": "r²SCAN+rVV10", "program": "our DFT code", "energy_above_hull_meV_per_atom": 40, "magnetic_order": "none"}, "notes_on_the_results": {"notes": ["The basins leave out 8% of the cell, where the density is under 0.001 electrons per bohr³."]}, "run_times": {"this_property": ["Our DFT code, r²SCAN+rVV10 single point with Bader charges (18 atoms, 75 k-points): 32 s on 16 vCPUs (Intel Xeon)."]}}